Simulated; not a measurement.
{"formula": "CsPbI3", "space_group": "Pnma", "property": "formation and cohesive energy", "units": {"formation energy": "eV per atom", "cohesive energy": "eV per atom"}, "notes": ["The measured volume is a single paper's, mostly at room temperature, and other papers' can differ from it by 1 or 2%.", "These energies are for 0 K, without zero-point motion, and without spin–orbit coupling unless their method names it.", "The starting structure is a measured one from the Crystallography Open Database, with 20 atoms in the primitive cell.", "Two forms have this group. This is the yellow one, and the black perovskite is calculated apart.", "A method without structure_from relaxed the crystal itself. Its time sums all of its runs on this crystal, with any search of magnetic orders. A method with structure_from starts from that ground state, whose runs its time leaves out, and so does one with relaxed_again_from, which then relaxes the crystal by its own method. Runs on elements and free atoms, which many crystals share, are mostly left out too. Machines differ, so like runs' times can differ severalfold. K-points are counted before symmetry."], "calculated": {"the local density approximation": [{"method": "LDA", "program": "our DFT code", "notes": ["Its PAW files were made for PBE, and in tests two programs' LDA formation energies typically differed by 0.01 eV per atom, and by 0.02 in oxides."], "values": {"formation energy": -1.018}, "vCPU_hours": 0.28, "longest_run": "Our DFT code, LDA relaxation (20 atoms, 12 k-points, 7 steps): 44 s on 4 vCPUs (AMD EPYC)"}], "GGAs": [{"method": "AM05", "program": "VASP 6.6.1", "values": {"formation energy": -1.004}}, {"method": "BLYP", "program": "our DFT code", "values": {"formation energy": -1.109}, "vCPU_hours": 0.74, "longest_run": "Our DFT code, BLYP relaxation (20 atoms, 12 k-points, 9 steps): 67 s on 4 vCPUs (AMD EPYC)"}, {"method": "PBE", "program": "VASP 6.6.1", "values": {"formation energy": -1.049}}, {"method": "PBE", "program": "our DFT code", "values": {"formation energy": -1.052}, "vCPU_hours": 0.59, "longest_run": "Our DFT code, PBE relaxation (20 atoms, 42 k-points, 2 steps): 64 s on 16 vCPUs (Intel Xeon)"}, {"method": "PBEsol", "program": "our DFT code", "values": {"formation energy": -1.016}, "vCPU_hours": 0.38, "longest_run": "Our DFT code, PBEsol relaxation (20 atoms, 12 k-points, 7 steps): 52 s on 4 vCPUs (AMD EPYC)"}, {"method": "PBEsol", "program": "VASP 6.6.1", "values": {"formation energy": -1.014}}, {"method": "revPBE", "program": "our DFT code", "values": {"formation energy": -1.05}, "vCPU_hours": 0.96, "longest_run": "Our DFT code, revPBE single point with band energies (20 atoms, 12 k-points, bands at 35 k-points): 90 s on 16 vCPUs (Intel Xeon)"}, {"method": "RPBE", "program": "our DFT code", "values": {"formation energy": -1.06}, "vCPU_hours": 0.4, "longest_run": "Our DFT code, RPBE relaxation (20 atoms, 12 k-points, 9 steps): 67 s on 4 vCPUs (AMD EPYC)"}], "GGAs with dispersion forces": [{"method": "BEEF-vdW", "program": "VASP 6.6.1", "values": {"formation energy": -1.102}}, {"method": "optB86b-vdW", "program": "VASP 6.6.1", "values": {"formation energy": -1.066}}, {"method": "optB88-vdW", "program": "VASP 6.6.1", "values": {"formation energy": -1.099}}, {"method": "PBE+D3", "program": "our DFT code", "values": {"formation energy": -1.045}, "vCPU_hours": 0.32, "longest_run": "Our DFT code, PBE+D3 relaxation (20 atoms, 12 k-points, 6 steps): 42 s on 4 vCPUs (AMD EPYC)"}, {"method": "rev-vdW-DF2", "program": "VASP 6.6.1", "values": {"formation energy": -1.058}}, {"method": "revPBE+D3", "program": "our DFT code", "values": {"formation energy": -1.04}, "vCPU_hours": 0.49, "longest_run": "Our DFT code, revPBE+D3 relaxation (20 atoms, 12 k-points, 7 steps): 51 s on 4 vCPUs (AMD EPYC)"}, {"method": "rVV10", "program": "VASP 6.6.1", "values": {"formation energy": -1.06}}, {"method": "vdW-DF-cx", "program": "VASP 6.6.1", "values": {"formation energy": -1.046}}, {"method": "vdW-DF2", "program": "VASP 6.6.1", "values": {"formation energy": -1.141}}, {"method": "vdW-DF3-opt2", "program": "VASP 6.6.1", "values": {"formation energy": -1.052}}], "meta-GGAs": [{"method": "LAK", "program": "VASP 6.6.1", "values": {"formation energy": -1.203}}, {"method": "MS2", "program": "VASP 6.6.1", "values": {"formation energy": -1.05}}, {"method": "revTPSS", "program": "VASP 6.6.1", "notes": ["In our tests this functional took one or more elements, which it isn't run on, to energies that seem too low by over 0.1 eV per atom. A compound could do the same."], "values": {"formation energy": -1.067}}, {"method": "r²SCAN", "program": "our DFT code", "values": {"formation energy": -1.209, "cohesive energy": 2.66}, "vCPU_hours": 0.55, "longest_run": "Our DFT code, r²SCAN single point (20 atoms, 12 k-points, spin-polarised): 51 s on 4 vCPUs (AMD EPYC)"}, {"method": "r²SCAN", "program": "VASP 6.6.1", "values": {"formation energy": -1.208, "cohesive energy": 2.66}}, {"method": "r²SCAN", "program": "ABINIT 10.8.3", "values": {"formation energy": -1.214}}, {"method": "r²SCAN+D3", "program": "our DFT code", "values": {"formation energy": -1.204}, "vCPU_hours": 0.49, "longest_run": "Our DFT code, r²SCAN+D3 single point (20 atoms, 12 k-points, spin-polarised): 63 s on 4 vCPUs (AMD EPYC)"}, {"method": "r²SCAN+D4", "program": "our DFT code", "values": {"formation energy": -1.199}, "vCPU_hours": 0.68, "longest_run": "Our DFT code, r²SCAN+D4 single point (20 atoms, 12 k-points, spin-polarised): 64 s on 4 vCPUs (AMD EPYC)"}, {"method": "r²SCAN+rVV10", "program": "our DFT code", "values": {"formation energy": -1.196, "cohesive energy": 2.84}, "vCPU_hours": 0.65, "longest_run": "Our DFT code, r²SCAN+rVV10 single point (20 atoms, 12 k-points, spin-polarised): 51 s on 4 vCPUs (AMD EPYC)"}, {"method": "r²SCAN-L", "program": "VASP 6.6.1", "notes": ["In our tests this functional took one or more elements, which it isn't run on, to energies that seem too low by over 0.1 eV per atom. A compound could do the same."], "values": {"formation energy": -1.174}}, {"method": "SCAN", "program": "VASP 6.6.1", "values": {"formation energy": -1.129}}, {"method": "r²SCAN+rVV10, corrected for spin–orbit coupling", "program": "our DFT code", "structure_from": "r²SCAN+rVV10", "spin_orbit_shift_from": {"formation energy": "r²SCAN+rVV10+SOC in our DFT code"}, "values": {"formation energy": -1.139}, "vCPU_hours": 0.36, "longest_run": "Our DFT code, r²SCAN+rVV10+SOC single point with band energies (20 atoms, 8 k-points, bands at 14 k-points): 80 s on 16 vCPUs (Intel Xeon)"}, {"method": "r²SCAN, corrected for spin–orbit coupling", "program": "our DFT code", "structure_from": "r²SCAN", "spin_orbit_shift_from": {"formation energy": "r²SCAN+SOC in our DFT code"}, "values": {"formation energy": -1.151}, "vCPU_hours": 0.18, "longest_run": "Our DFT code, r²SCAN+SOC single point with band energies (20 atoms, 8 k-points, bands at 15 k-points): 41 s on 16 vCPUs (Intel Xeon)"}], "hybrid functionals": [{"method": "B3LYP", "program": "our DFT code", "values": {"formation energy": -1.21}, "vCPU_hours": 3.1, "longest_run": "Our DFT code, B3LYP relaxation (20 atoms, 6 k-points, 7 steps): 2.0 min on 32 vCPUs (Intel Xeon)"}, {"method": "HSE06", "program": "our DFT code", "values": {"formation energy": -1.147}, "vCPU_hours": 2.6, "longest_run": "Our DFT code, HSE06 relaxation (20 atoms, 6 k-points, 5 steps): 1.9 min on 32 vCPUs (Intel Xeon)"}, {"method": "HSE06", "program": "VASP 6.6.1", "values": {"formation energy": -1.154}}, {"method": "HSE06+D3", "program": "our DFT code", "values": {"formation energy": -1.152}, "vCPU_hours": 1.8, "longest_run": "Our DFT code, HSE06+D3 relaxation (20 atoms, 8 k-points, 6 steps): 97 s on 32 vCPUs (Intel Xeon)"}, {"method": "HSEsol", "program": "our DFT code", "values": {"formation energy": -1.129}, "vCPU_hours": 6.0, "longest_run": "Our DFT code, HSEsol relaxation (20 atoms, 6 k-points, 5 steps): 5.2 min on 32 vCPUs (AMD EPYC)"}, {"method": "PBE0", "program": "our DFT code", "values": {"formation energy": -1.166}, "vCPU_hours": 2.1, "longest_run": "Our DFT code, PBE0 relaxation (20 atoms, 6 k-points, 5 steps): 92 s on 32 vCPUs (Intel Xeon)"}, {"method": "r²SCAN0", "program": "our DFT code", "values": {"formation energy": -1.264}, "vCPU_hours": 2.2, "longest_run": "Our DFT code, r²SCAN0 relaxation (20 atoms, 6 k-points, 4 steps): 96 s on 32 vCPUs (Intel Xeon)"}, {"method": "r²SCANh", "program": "our DFT code", "values": {"formation energy": -1.234}, "vCPU_hours": 2.2, "longest_run": "Our DFT code, r²SCAN single point with band energies (20 atoms, 12 k-points, bands at 41 k-points): 1.8 min on 16 vCPUs (Intel Xeon)"}, {"method": "HSE06, corrected for spin–orbit coupling", "program": "our DFT code", "structure_from": "HSE06", "spin_orbit_shift_from": {"formation energy": "r²SCAN+SOC in our DFT code"}, "values": {"formation energy": -1.089}, "vCPU_hours": 3.4, "longest_run": "Our DFT code, HSE06+SOC single point with band energies (20 atoms, 6 k-points, bands at 4 k-points): 5.9 min on 32 vCPUs (AMD EPYC)"}]}, "without_a_value": [{"methods": ["OFR2 in VASP"], "why": "Our set-up doesn't run it."}]}